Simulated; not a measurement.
{"formula": "CaYbInS4", "space_group": "Pnma", "property": "effective masses", "method": {"name": "r²SCAN+rVV10 without spin–orbit coupling or phonons, as the bare bands' conductivity masses, averaged over each edge's carriers at 300 K", "program": "The DFT code and BoltzTraP2 26.3.1"}, "notes": ["A carrier's mass is the harmonic mean over directions.", "The distance to the next band is the least at one k-point, among the states within 0.1 eV of the edge.", "Spin–orbit coupling on its heavy atoms can change the masses markedly.", "The moments are held in their order, which a real crystal may have lost at 300 K. Another order, even of nearly the same energy, can halve or double a heavy mass.", "Values are capped at 50 mₑ. A heavier mass is only rough, and the interpolation's noise can make it far too light.", "Coordinates of k are in the reciprocal axes of the conventional cell.", "The remaining notes are on the crystal's structure and ground state.", "r²SCAN binds trivalent Yb too weakly, by about 0.6 eV for each Yb atom beyond its usual error, and divalent YbCl₂ by 0.4, in our tests against measurement. It also puts Yb's filled 4f levels too high, which narrows the gap of a compound of divalent Yb or closes it.", "Beside the open 4f shell of trivalent Ce, Eu or Yb, the gap in r²SCAN+rVV10 usually opens at the 4f levels, and was 4 to 8 times too narrow in our tests on five oxides.", "r²SCAN+rVV10 can choose the wrong magnetic order, or give one to a crystal that really has none."], "caution": "Some of these results are doubtful; see the notes after them.", "structure": {"cell": {"a": 13.575, "b": 7.969, "c": 6.566}, "sites": [["Ca", "4c", 0.2307, 0.25, 0.4922], ["Yb", "4a", 0, 0, 0], ["In", "4c", 0.4076, 0.25, 0.9154], ["S", "4c", 0.0714, 0.25, 0.7621], ["S", "4c", 0.414, 0.25, 0.2834], ["S", "8d", 0.1641, 0.5083, 0.2344]], "relaxed_in": "r²SCAN+rVV10", "starting_structure": "a calculated one from the Materials Project"}, "values": {"electron_mass_mₑ": 11, "electron_masses_by_direction_mₑ": {"along b": 4.2, "along a": "over 50", "along c": "over 50"}, "electron_density_of_states_mass_mₑ": 17, "effective_density_of_conduction_states_at_300_K_per_cm3": 1.7e+21, "conduction_bottom_at": "near k = (0, 0.43, 0.5)", "distance_to_the_next_conduction_band_of_its_spin_eV": 0.0, "hole_mass_mₑ": 1.5, "hole_masses_by_direction_mₑ": {"along b": 1.1, "along c": 1.3, "along a": 2.8}, "hole_density_of_states_mass_mₑ": 2.0, "effective_density_of_valence_states_at_300_K_per_cm3": 6.8e+19, "valence_top_at": "Γ", "distance_to_the_next_valence_band_of_its_spin_eV": 0.0}, "ground_state": {"method": "r²SCAN+rVV10", "program": "dft", "energy_above_hull_meV_per_atom": 46, "magnetic_order": "antiferromagnetic"}, "notes_on_the_results": {"notes": ["The conduction band comes within 0.02 eV of its bottom at a point near k = (0, 0.4, 0.33) too.", "Electrons, whose edge lies at a point near k = (0, 0.43, 0.5): 4.24 mₑ along b, 57 along a and 70 along c, with a harmonic mean of 11.2. Their band comes within 0.02 eV of that edge at a point near k = (0, 0.4, 0.33). Their density-of-states mass, with all bands and valleys, is 16.6 mₑ. At the edge's own wavevector, the next band of its spin lies 0.01 eV higher. Among the states within 0.1 eV of the edge, that vertical distance falls to zero.", "HSE06 puts the conduction bottom at Γ, so the electrons' masses may differ from these.", "The gap of these bands, 0.24 eV, is well under HSE06's, 2.20, so their edges may be other states than the real ones, or have other shapes.", "The remaining notes are on the crystal's structure and ground state.", "The ground state's band edges weren't searched for again with spin–orbit coupling, so its gap with that may be too wide."], "on_the_method": {"known_error": "We have no test on magnets or on bands as narrow as its electrons', whose masses depend strongly on the functional, and whose real carriers often hop as small polarons."}}, "run_times": {"this_property": ["r²SCAN+rVV10 single point with band energies, 9 runs (28 atoms, 60 k-points, spin-polarised): from 51 s (bands at 1 k-point) to 3.5 min (bands at 200 k-points) on 16 vCPUs (AMD EPYC), summing to 21 min.", "BoltzTraP2, band interpolation and Boltzmann transport (28 atoms, 20 bands, 616 irreducible k-points): 17 s on 4 vCPUs (AMD EPYC).", "Together these used 5.6 vCPU-hours."]}}